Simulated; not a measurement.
{"fragment": "CHC", "formula": "C2H", "covered_by": "CO*, 8 in the cell, or 7.9 a nm²", "face": "Ru(0001)", "about": "Part of a network of reactions for the thermal atomic layer deposition of Ru on itself. The slab was cut from the crystal at rev-vdW-DF2's lattice (a = 2.711, c = 4.276 Å), and is 6.4 Å thick, with its lowest 50% of atoms held. In rev-vdW-DF2's tests of this slab with Cl, CO and an adatom, a finer k-mesh than the energies' moved an energy of adsorption by up to 0.01 eV (0.5%), a wider cell (where the site was the same) by 0.01 eV (0.6%), and more held layers by 0.07 eV (3.3%), where the percentages are of those energies' mean size.", "method": "Plane-wave PAW DFT in our DFT code. rev-vdW-DF2 made the structures and vibrations, from starts that learned potentials proposed, and r²SCAN+rVV10, optB88-vdW and RPBE are single points on those structures. optB88-vdW is close kin to rev-vdW-DF2, so their agreement shows little. RPBE has no dispersion, so it binds large fragments too weakly, to the slab and to each other. A star marks what is adsorbed. Energies are electronic, with no zero-point energy unless they say so. PET-MAD ran with D3 dispersion. The slab is Ru64, with its lowest 32 atoms held, in a cell of 1.02 nm² by 22.5 Å, with a dipole correction. Its k-mesh is 2×2 shifted for structures and 3×3 shifted for energies, which are extrapolated from a Gaussian smearing of 0.2 eV. Each energy had a search for lower electronic states. rev-vdW-DF2's also tested for a magnet, and the other methods have spin only where it found one. In a bond or a structure the slab's atoms are marked (s) and the layer's (l), and z is from the slab's highest atom under the layer alone. Atoms count as bonded within 1.22 times the sum of their covalent radii plus 0.1 Å, and hollows of different stacking aren't told apart. Wavenumbers are with the slab held still, so by the reduced mass the stretch of a bond to one of its atoms is too low, by up to about half where that atom is much the lighter. The layer is held still too, so the stretch of a heavy atom's bond to one of its light atoms can be several times too low. The layer's copies are spectators, and whatever the equation names is added to them. Every structure has that same count, which stay whole on the slab but are arranged anew, and its energy is taken against the layer alone, as its own search arranged it, which needn't be the lowest way. What is added can squeeze the spectators into the rest of a small cell, which can cost more than on a wide face at this coverage. Only a metal atom that is added, bare or in a complex, may bond to spectators, and not if one of its ligands is their like. Any other bond to one counts as another species, and so as another step. Whether such a layer would form, or last at a process's temperature, isn't tested here.", "the_layer_alone_in_rev-vdW-DF2": {"copies_by_their_bonds": {"C to 1 Ru": 8}}, "known_errors": ["Against 9 binding energies of H, O and small molecules on Ru, Rh and Ir, derived from measurements, the mean absolute error was 0.33 eV (29% of the mean size) in rev-vdW-DF2, 0.49 (43%) in r²SCAN+rVV10, 0.33 (29%) in optB88-vdW and 0.29 (25%) in RPBE. In rev-vdW-DF2, all of them were too strong. RPBE's error is mostly that of NH₃ and two alkanes, which it binds too weakly or not at all. In rev-vdW-DF2, 7 differences between them of over 0.2 eV (0.61 on average) were 25% off, and 100% had the right sign. So rev-vdW-DF2 missed our pass mark (0.2 eV and 25%, with differences under 50% off and 85% right in sign). Trends between faces are barely tested. No measured case had a halogen, a precursor or a large ligand, or was on Mo or a compound.", "That check is of clean faces. Among spectators only two values were checked, water's binding among O on Ru and CO's barrier to burning among O on Rh (with 0.44 of a layer, against the measured 0.5), and the mean absolute error was 0.18 eV (20% of the mean size) in rev-vdW-DF2, 0.33 (37%) in r²SCAN+rVV10, 0.18 (21%) in optB88-vdW and 0.27 (30%) in RPBE. These are too few for a pass.", "A lower arrangement may exist. A fragment that is no step's reactant has seldom had such a start.", "Of 161 random states and tops on covered faces, a search twice as long from another seed found one lower by over 0.1 eV for 29 (18%), by 1.12 eV at most, and only a higher one for 25. It found one for 1 of the 2 that had none.", "In 14 random cases with no spin in the narrower cells, VASP's r²SCAN+rVV10 gave the saddles' heights over their two ends within 0.008 eV of this program's on average (1.0% of their mean size), and 0.04 eV at worst."], "search": "The learned potential PET-MAD relaxed 56 starts, and then 32 changes to the lowest. Another learned potential relaxed the lowest again. DFT relaxed 6 of the proposed structures. The given state is from one that was taken from the path of a step.", "reaction": "2 CH4(g) → CHC* + 3.5 H2(g)", "its_energy_eV": {"covered": {"rev-vdW-DF2": 2.13, "r²SCAN+rVV10": 2.47, "optB88-vdW": 2.47, "RPBE": 3.73, "range": "1.60 eV, 59% of their mean size (0.34 eV without RPBE)", "signs": "agree"}, "clean": {"rev-vdW-DF2": 1.84, "r²SCAN+rVV10": 1.99, "optB88-vdW": 1.96, "RPBE": 2.58}}, "rise_from_the_clean_face_eV": {"rev-vdW-DF2": 0.29, "r²SCAN+rVV10": 0.48, "optB88-vdW": 0.51, "RPBE": 1.15, "range": "0.86 eV, 142% of their mean size (0.22 eV without RPBE)", "signs": "agree"}, "in_rev-vdW-DF2": {"bonded": "C to 3 Ru (×2)", "bonded_on_the_clean_face": "C to 3 Ru (×2)", "bonds_to_the_slab_Å": {"C1–Ru(s)": [1.99, 2.05, 2.06], "C2–Ru(s)": [2.24, 2.24, 2.26]}, "own_bonds_Å": {"C1–C2": 1.39, "C2–H3": 1.1}, "bader_charge_e": -0.68, "bader_charges_e": {"C1": -0.48, "C2": -0.34, "H3": 0.14}, "work_function_eV": {"the_layer_alone": 6.34, "with_it": 6.48}, "wavenumbers_cm-1": "257 278 439 440 512 735 900 1249 3032", "to_the_nearest_spectators_Å": ["C1–C(l) 3.21", "C1–C(l) 3.21", "C1–C(l) 3.22"], "structure_Å": "C1 0.00 0.00 1.16; C2 0.00 -1.34 1.51; H3 0.00 -1.78 2.52; Ru(s) -1.44 -0.76 -0.10; Ru(s) 1.44 -0.76 -0.10; Ru(s) 0.00 1.66 0.05; Ru(s) 0.00 -2.96 -0.07; C(l) 2.71 1.58 1.84; C(l) -2.73 1.55 1.84; C(l) -0.07 3.20 1.53"}, "run_times": ["a search for a fragment's layers with the learned potential PET-MAD (104 atoms): 2,716 s on 16 vCPUs (AMD EPYC).", "anneals by molecular dynamics, and relaxations with a learned potential, and not DFT (80 atoms): 136 s on one shared H100.", "relaxations with a learned potential, and not DFT, 2 runs (80 to 83 atoms): 2 to 4 s each on one shared H100.", "rev-vdW-DF2 relaxation of a slab in our DFT code, 10 runs (80 to 83 atoms): 74 to 411 s each on 16 vCPUs (AMD EPYC, Intel Xeon).", "rev-vdW-DF2 single point on a slab in our DFT code, with a search for lower electronic states, 3 runs (80 to 83 atoms): 24 to 316 s each on 16 vCPUs (AMD EPYC).", "a search for a fragment's poses with the learned potential PET-MAD (67 atoms): 72 s on 16 vCPUs (AMD EPYC).", "a search for a fragment's poses among spectators with the learned potential PET-MAD (83 atoms): 243 s on 16 vCPUs (Intel Xeon).", "r²SCAN+rVV10 single point on a slab in our DFT code, with a search for lower electronic states, 2 runs (80 to 83 atoms): 116 to 138 s each on 16 vCPUs (AMD EPYC).", "optB88-vdW single point on a slab in our DFT code, with a search for lower electronic states, 2 runs (80 to 83 atoms): 41 to 63 s each on 16 vCPUs (AMD EPYC).", "RPBE single point on a slab in our DFT code, with a search for lower electronic states, 2 runs (80 to 83 atoms): 36 to 84 s each on 16 vCPUs (AMD EPYC, Intel Xeon).", "rev-vdW-DF2 force constants of an adsorbate by finite differences in our DFT code (83 atoms): 770 s on 16 vCPUs (Intel Xeon)."]}